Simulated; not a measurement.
{"formula": "AlAsO4", "space_group": "P3_121", "property": "point defect", "of": {"defect": "Cr on Al's site"}, "method": {"name": "r²SCAN supercell at one k-point, searched from several starting structures in PBEsol, corrected for its size, and set against HSE06's band edges", "program": "VASP 6.6.1, with our DFT code for the band edges and the permittivity, and pydefect 0.10.1 for the correction", "known_error": "Twenty-nine levels of Ti to Cu, nearly all in tetrahedral semiconductors, were 0.2 eV from measured ones on average, but both in gaps of over 3.5 eV were 0.8 too high; formation energies were 0.5 eV off for Schottky and Frenkel pairs, nearly all in halides, and a like calculation of neutral oxygen vacancies was 0.8 eV off."}, "notes": ["Charges from +3 to −3 were calculated, in a supercell of 72 atoms whose images lie 10.1 Å apart. There, at one k-point, VASP relaxed 39 defect structures with PBEsol, and then, with r²SCAN, the best at each charge that the defect held. A relaxation stops, often at its first step in the second functional, once it is predicted to gain under 4 meV more in the first or 8 meV in the second, and that gain is counted. One that runs out of steps may have up to 50 meV left. The size correction (after Kumagai and Oba) uses a static permittivity of 4.9 to 5.0 by axis.", "Only the nearest neighbours are listed, so longer bonds may be left out.", "The remaining notes are on the crystal's structure and ground state.", "The gap in r²SCAN is typically 20 to 30% too narrow, by our tests."], "caution": "Some of these results are doubtful; see the notes after them.", "values": {"stable_charges": null, "transition_levels": null, "formation_energy_with_fermi_level_at_valence_band_top_eV": null, "formation_energy_with_fermi_level_in_mid_gap_eV": null}, "structure": {"cell": {"a": 5.035, "c": 11.265}, "sites": [["Al", "3a", 0.4576, 0, "1/3"], ["As", "3b", 0.4557, 0, "5/6"], ["O", "6c", 0.1087, 0.7019, 0.2809], ["O", "6c", 0.1178, 0.7138, 0.7866]], "relaxed_in": "r²SCAN", "starting_structure": "a measured one from the Crystallography Open Database"}, "ground_state": {"method": "r²SCAN", "program": "our DFT code", "energy_above_hull_meV_per_atom": 0, "magnetic_order": "none"}, "notes_on_the_results": {"notes": ["The band edges are HSE06's, by our DFT code, 6.3 eV apart. Aligned by the mean electrostatic potential, HSE06's valence-band top lies 0.87 eV below r²SCAN's, and its conduction-band bottom 0.40 eV above r²SCAN's, whose gap is 5.01 eV with the supercell's settings. Unless it is said below, a deep level stays put while those edges move, so its depth changes by that edge's shift.", "The defect's levels aren't settled, since at a charge of +1 a run didn't finish or didn't settle.", "The study goes on without counting those runs of the defect, so none of the numbers below is settled. As the Fermi level rises through the gap, the defect's charge goes from +2 to +1, then 0, then −2. (+2/+1) lies 0.75 eV above the valence-band top and 5.53 eV below the conduction-band bottom. (+1/0) lies 3.05 eV above the valence-band top and 3.23 eV below the conduction-band bottom. (0/−2) lies 5.28 eV above the valence-band top and 1.01 eV below the conduction-band bottom. It takes more than one electron at once (negative U), and there the charge −1 lies 0.14 eV higher.", "At a charge of +2, with one unpaired electron and 91% of the atoms' spin on one Cr, it has 4 O at 1.71 Å, where Al had 4 O at 1.75 Å. At a charge of +1, with two unpaired electrons and 93% of the atoms' spin on one Cr, it has 4 O at 1.77 Å, where Al had 4 O at 1.75 Å. At a charge of 0, with three unpaired electrons and 95% of the atoms' spin on one Cr, it has 4 O at 1.86 Å, where Al had 4 O at 1.75 Å. At a charge of −2, with three unpaired electrons and 95% of the atoms' spin on one Cr, it has 4 O at 1.79 to 2.04 Å, where Al had 4 O at 1.75 Å, and lies 0.7 Å off the site, and one O atom has moved 1.4 Å off its site.", "Formation energy, not settled: 1.44 eV with the Fermi level in mid-gap (−2.36 eV at the valence-band top and −0.57 eV at the conduction-band bottom), under the conditions of growth that favour the defect most, with chemical potentials, counted from the elements at 0 K, of −4.44 eV for Cr and −6.85 eV for Al, in equilibrium with solid CrAsO₄. Where the energy is below zero, the defect would form until it had moved the Fermi level.", "At a charge of +1 the defect can capture an electron from the conduction-band bottom, which frees 3.23 eV. Its luminescence isn't settled, since its levels aren't, so these numbers are only for information. The atoms then move, by 4.3 amu^½ Å in mass-weighted distance, and give 1.24 eV to phonons, so the emission peaks at 1.99 eV. Of that relaxation, 0.35 eV is the correction for the cell's size, mostly for the ions' polarisation beyond it. The motion and its forces are only those within the cell. By the forces that set off that motion, the phonons' mean energy is 83 meV, and so the Huang–Rhys factor is 15. That makes the band 0.76 eV wide at half its height in the cold, and 0.79 eV at 300 K. The two states' parabolas cross 0.80 eV up, which is the classical barrier to capture without light. Any error in HSE06's gap passes into these energies.", "At a charge of +1 at least one starting structure didn't settle, or rearranged the whole cell, and is left out. Where Cr has a partly filled d or f shell, its levels are less sure, since r²SCAN misplaces such a shell."]}, "run_times": {"this_property": ["Our DFT code, r²SCAN single point (18 atoms, 50 k-points): 6 s on 4 vCPUs (Intel Xeon).", "Our DFT code, HSE06 single point with band energies (18 atoms, 36 k-points, bands at 1 k-point): 31 s on 16 vCPUs (Intel Xeon).", "Our DFT code, r²SCAN single point with band energies (18 atoms, 72 k-points, bands at 4 k-points): 9 s on 4 vCPUs (Intel Xeon).", "Our DFT code, r²SCAN DFPT Γ-point phonons, permittivity and Born charges with their ground state (18 atoms, 50 k-points, 72-point k-mesh for the field's response in a reduced basis): 7.9 min on 16 vCPUs (Intel Xeon).", "pydefect, finite-size charge corrections, 42 runs: 2 to 4 s each on 4 vCPUs (Intel Xeon), summing to 97 s.", "Its runs, timed or not, include those on the perfect crystal, and any on an element, but not those behind its hull of competing phases."]}}